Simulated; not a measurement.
{"formula": "MgSc4Se5", "space_group": "I4/m", "property": "plasma frequency and Fermi velocity", "method": {"name": "r²SCAN", "program": "The DFT code and BoltzTraP2 26.3.1", "known_error": "In our tests on 28 metals, its plasma frequencies missed the measured ones by 13% in the median and were mostly too high, most of all in the magnets Fe and FeSn, at 1.7 and 2.6 times the measured."}, "notes": ["BoltzTraP2 interpolated the bands from 3162 irreducible k-points. The sums over the Fermi surface are at 300 K, without spin–orbit coupling. The plasma frequency is Drude's, unscreened. All electrons are taken to have one mean free path λ, which isn't calculated. Correlations that make electrons heavier are left out."], "values": {"plasma_frequency_eV": 3.97, "rms_fermi_velocity_1e5_m_per_s": 4.75, "resistivity_times_mean_free_path_1e-16_ohm_m2": 16.1, "lowest_plasma_frequency_eV": 3.44, "highest_plasma_frequency_eV": 4.86, "resistivity_times_mean_free_path_along_best_axis_1e-16_ohm_m2": 12.1, "resistivity_times_mean_free_path_along_worst_axis_1e-16_ohm_m2": 19.4}, "structure": {"cell": {"a": 8.646, "c": 5.458}, "sites": [["Mg", "2a", 0, 0, 0], ["Sc", "8h", 0.1961, 0.3998, 0], ["Se", "2b", 0, 0, 0.5], ["Se", "8h", 0.098, 0.706, 0]], "relaxed_in": "r²SCAN", "starting_structure": "a calculated one from the Alexandria database"}, "ground_state": {"method": "r²SCAN", "program": "dft", "energy_above_hull_meV_per_atom": 64, "magnetic_order": "none"}, "notes_on_the_results": {"notes": ["The plasma frequency is 3.44 eV in the ab plane and 4.86 along c, with a root mean square of 3.97. On their own k-mesh, these sums have 0.55 states per eV and atom at the Fermi level.", "The resistivity times λ is 19.4 × 10⁻¹⁶ Ω m² in the ab plane and 12.1 along c, with a harmonic mean of 16.1."]}, "run_times": {"this_property": ["r²SCAN single point with band energies (10 atoms, 256 k-points, bands at 56 k-points): 16 s on 4 vCPUs (AMD EPYC).", "r²SCAN single point with band energies, 9 runs (10 atoms, 256 k-points): from 12 s (bands at 168 k-points) to 44 s (bands at 1,581 k-points) on 16 vCPUs (AMD EPYC), summing to 3.5 min.", "BoltzTraP2, band interpolation and Boltzmann transport, 5 runs (10 atoms, 6 bands): from 4 s (56 irreducible k-points) to 49 s (3,162 irreducible k-points) on 4 vCPUs (AMD EPYC), summing to 72 s.", "Together these used 62 vCPU-minutes."]}}